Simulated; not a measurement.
{"material": "amorphous SiO₂/largely crystalline HfO₂ with an oxide layer of 75% Ta and 25% Lu", "family": "dipole layers between amorphous silica and largely crystalline hafnia", "design": {"dopant": "Lu", "codopant": "Ta", "share": 75}, "added_cations_1e14_per_cm2": {"Lu": 1.81, "Ta": 5.44}, "method": "Learned potentials made this structure. NEP89 quenched the two films, and PET-MAD relaxed them, and then, with every mass set to 25 u, melted the middle of the stack at 5000 K, held it at 3200 K for 4.5 ps, cooled it to 1400 K in 9 ps and then to 100 K, and relaxed it. r²SCAN at 500 eV (PAW, Γ point, dipole correction) then relaxed it for up to 12 steps, towards 0.12 eV/Å. Atoms tagged 0 stayed where the potentials put them, and those tagged 2 moved as one body. The undoped stacks' and crystalline oxides' values were calculated beforehand in the DFT code, with the same PAW files. A threshold shift is the vacuum step of a blank, which is the same stack with a layer of HfO₂, less this stack's.", "check_against_measurements": "This method missed its check: for six elements, differences between mean shifts were 0.32 V off, where 0.25 was allowed and predicting no change gives 0.44. That supports a large change's direction, and not its size. The other quantities are unchecked. No measured shift was compared for Lu.", "limits": "There is no silicon channel, gate metal or fixed charge, and the layer was put at the interface by hand. The potentials have no explicit long-range electrostatics. PET-MAD's energies favour large dipoles more than r²SCAN's do, so it probably exaggerates differences between layers. The slab's free faces can set its gap. The melt's height is fixed by an assumed volume for each oxide, which the added thickness mostly repeats.", "note": "This is one small glass. Its step scatters from glass to glass by 0.6 to 1.2 V, depending on the layer, so only the mean of many is a prediction. A state's shares are as the DFT code divides it among the atoms, and another division would give other shares.", "zero_of_the_shifts": "The blank only adds HfO₂ to HfO₂, which should shift nothing, yet its vacuum step lies 0.26 ± 0.05 V from that of the stack with no layer, for an unknown cause. So the zero of these shifts is unsure by about that much, and those from the blank were mostly more negative than the measured ones.", "threshold_shift_of_all_cells_V": {"mean": 0.035, "standard_error": 0.078, "cells": 127, "mean_from_the_stack_with_no_layer": 0.296}, "r2SCAN": {"vacuum_step_hafnia_less_silica_eV": -0.468, "slab_gap_eV": 3.671, "highest_filled_state_shares": {"O": 0.95, "Si": 0.01, "Hf": 0.01, "Lu": 0.01, "Ta": 0.03}, "lowest_empty_state_shares": {"O": 0.36, "Si": 0.01, "Hf": 0.02, "Lu": 0.01, "Ta": 0.6}, "threshold_shift_V": -0.798, "largest_force_left_eV_per_angstrom": 0.101, "dopants": {"Lu": {"effective_coordination_number": 4.4, "oxygen_bond_angstrom": 2.142, "share_of_its_oxygens_on_Si": 0.6, "share_of_its_oxygens_on_Hf": 0.2}, "Ta": {"effective_coordination_number": 5.38, "oxygen_bond_angstrom": 1.972, "share_of_its_oxygens_on_Si": 0.28, "share_of_its_oxygens_on_Hf": 0.52}}, "Si_O_Si_bridges": 42, "oxygens_on_one_Si": 12, "O_O_bonds": 0}, "structure_from_the_learned_potentials": {"cell_angstrom": [10.5, 10.5, 30.0], "elements": "O O Si O O O O O O Si Si O Si Si Si O O O Si O O O Si O O O Si Si O O Si O O O Si O Si O O Si O O O O O Si O Si O Si Si O O Si Si Si O O O O O Si O O O O Si Si O O O O Hf O O Hf Hf O O Hf O O O Hf O O O O O O O O O Hf O O O Hf Hf O O Hf O Hf O O Hf O Hf O Hf O O O Hf O Hf Hf O O O O O Hf Hf O Hf Hf Hf Hf O O O O O O Hf O O O O Hf O O Lu Ta O O O Ta O O O Lu Ta O O O Ta Ta O O Ta O O O O O O O", "tags": "01111011100000101111101111100001011011100010001001100011011011101101010121122121111122211211222211222111122221212111122222112112111111221122222211111111111111111111111111", "positions_angstrom": [[4.499, 5.243, 8.288], [1.945, 2.702, 10.094], [6.18, 4.428, 11.809], [7.596, 4.928, 11.113], [3.017, 8.624, 12.12], [5.368, 9.921, 8.118], [6.042, 6.593, 15.806], [1.176, 7.672, 10.404], [9.976, 3.125, 9.979], [0.792, 3.009, 8.938], [7.914, 2.068, 6.664], [8.447, 5.785, 8.797], [2.76, 0.124, 5.924], [0.438, 2.083, 6.154], [9.505, 2.613, 11.462], [2.792, 8.955, 5.51], [0.283, 3.182, 14.869], [9.352, 3.574, 12.75], [6.306, 8.137, 16.025], [6.215, 2.838, 12.092], [0.159, 7.502, 12.817], [0.823, 3.657, 5.769], [2.754, 8.079, 10.613], [6.057, 1.026, 10.125], [3.751, 7.702, 19.036], [8.308, 1.552, 11.326], [2.013, 2.139, 11.623], [3.788, 9.513, 8.311], [1.086, 4.467, 8.22], [6.609, 2.054, 5.659], [2.963, 7.455, 6.341], [3.638, 6.788, 10.289], [4.731, 3.863, 6.034], [5.936, 5.24, 13.128], [4.855, 5.895, 9.746], [4.02, 1.155, 5.505], [9.355, 3.89, 14.421], [2.267, 8.838, 17.118], [6.239, 0.302, 12.645], [8.201, 5.135, 7.34], [9.337, 1.757, 5.911], [6.716, 5.608, 6.771], [10.205, 9.573, 11.331], [8.079, 3.522, 7.368], [2.84, 0.066, 7.543], [6.01, 0.874, 8.534], [6.27, 6.766, 9.85], [5.057, 2.26, 6.192], [9.622, 5.495, 6.57], [0.016, 0.021, 12.606], [6.695, 1.406, 11.565], [3.342, 8.028, 7.818], [1.396, 0.926, 5.464], [5.08, 5.308, 6.759], [2.931, 10.119, 12.73], [7.804, 6.244, 10.187], [7.493, 1.018, 7.855], [2.952, 0.83, 11.63], [9.527, 5.446, 14.852], [1.676, 6.366, 6.358], [5.008, 4.612, 10.702], [5.76, 0.23, 14.217], [0.343, 1.562, 11.849], [4.261, 6.503, 5.96], [3.29, 9.398, 9.826], [8.916, 7.289, 10.79], [0.707, 5.04, 6.707], [10.324, 7.944, 11.291], [0.707, 1.94, 7.736], [2.241, 3.002, 12.938], [5.08, 1.998, 7.804], [5.366, 1.729, 14.913], [9.03, 4.662, 22.998], [7.276, 10.113, 18.988], [1.468, 5.631, 15.867], [3.778, 2.075, 24.103], [7.278, 2.076, 24.105], [0.886, 5.287, 18.548], [5.527, 6.024, 24.478], [2.109, 9.008, 19.166], [7.197, 7.671, 18.912], [5.557, 2.229, 20.51], [10.183, 7.423, 18.46], [8.906, 8.851, 19.285], [0.274, 8.799, 22.722], [9.031, 3.22, 24.527], [3.778, 8.798, 22.718], [7.229, 4.874, 19.07], [9.195, 4.818, 20.655], [3.782, 6.076, 22.519], [9.178, 4.45, 17.457], [1.812, 7.519, 20.518], [7.272, 8.797, 22.72], [9.022, 9.911, 23.005], [7.276, 6.078, 22.519], [9.023, 0.776, 24.477], [1.994, 4.931, 20.816], [0.289, 6.266, 20.306], [5.526, 9.914, 23.008], [7.282, 3.548, 22.711], [2.027, 3.218, 24.521], [0.27, 1.087, 20.367], [3.838, 4.879, 18.901], [5.55, 3.721, 19.12], [8.969, 2.155, 20.611], [0.278, 6.079, 22.518], [5.53, 4.664, 22.996], [5.526, 0.779, 24.484], [0.275, 7.321, 24.108], [9.012, 10.162, 20.893], [3.776, 7.322, 24.108], [10.469, 7.822, 15.657], [9.022, 8.466, 24.532], [5.469, 4.935, 20.867], [2.093, 3.652, 18.856], [5.499, 7.443, 20.746], [7.202, 6.348, 20.44], [0.276, 2.075, 24.101], [2.026, 6.022, 24.474], [3.78, 3.546, 22.709], [2.026, 0.776, 24.474], [0.274, 0.827, 22.518], [9.024, 7.419, 20.724], [7.267, 1.012, 20.393], [7.272, 7.322, 24.109], [3.216, 0.618, 16.195], [10.267, 6.036, 16.921], [2.026, 9.91, 23.002], [5.483, 8.857, 19.248], [3.715, 6.26, 20.411], [8.797, 1.032, 16.891], [7.27, 0.39, 15.032], [2.089, 2.209, 20.366], [2.033, 10.25, 20.873], [3.784, 0.827, 22.52], [2.026, 8.465, 24.53], [3.802, 1.09, 20.395], [0.231, 10.058, 18.98], [7.273, 0.828, 22.521], [0.278, 3.548, 22.707], [5.523, 8.469, 24.536], [2.03, 4.662, 22.996], [9.026, 6.024, 24.476], [5.529, 3.222, 24.522], [9.164, 9.876, 15.625], [4.131, 2.275, 16.527], [2.334, 3.187, 16.768], [5.678, 1.014, 17.245], [5.099, 8.684, 17.084], [2.036, 4.001, 14.694], [3.772, 10.198, 18.99], [9.41, 0.064, 13.689], [2.671, 8.082, 14.693], [6.017, 4.705, 15.083], [1.139, 7.038, 14.384], [3.92, 3.786, 15.063], [0.156, 2.703, 18.919], [7.411, 2.422, 18.665], [7.174, 1.778, 16.41], [3.568, 9.286, 15.931], [3.892, 2.382, 18.548], [5.522, 10.193, 20.88], [8.904, 3.591, 19.117], [1.427, 10.23, 13.353], [5.75, 3.482, 16.934], [3.985, 10.391, 13.904], [5.613, 9.105, 14.827], [7.923, 3.323, 15.085], [1.935, 5.473, 13.516], [7.806, 8.518, 16.373]]}, "structure_after_r2SCAN": {"cell_angstrom": [10.5, 10.5, 30.0], "elements": "O O Si O O O O O O Si Si O Si Si Si O O O Si O O O Si O O O Si Si O O Si O O O Si O Si O O Si O O O O O Si O Si O Si Si O O Si Si Si O O O O O Si O O O O Si Si O O O O Hf O O Hf Hf O O Hf O O O Hf O O O O O O O O O Hf O O O Hf Hf O O Hf O Hf O O Hf O Hf O Hf O O O Hf O Hf Hf O O O O O Hf Hf O Hf Hf Hf Hf O O O O O O Hf O O O O Hf O O Lu Ta O O O Ta O O O Lu Ta O O O Ta Ta O O Ta O O O O O O O", "tags": "01111011100000101111101111100001011011100010001001100011011011101101010121122121111122211211222211222111122221212111122222112112111111221122222211111111111111111111111111", "positions_angstrom": [[4.499, 5.243, 8.288], [1.948, 2.673, 10.07], [6.189, 4.365, 11.793], [7.59, 4.895, 11.094], [2.939, 8.551, 12.071], [5.368, 9.921, 8.118], [6.135, 6.473, 15.771], [1.139, 7.638, 10.313], [9.971, 3.097, 9.957], [0.792, 3.009, 8.938], [7.914, 2.068, 6.664], [8.447, 5.785, 8.797], [2.76, 0.124, 5.924], [0.438, 2.083, 6.154], [9.491, 2.525, 11.413], [2.792, 8.955, 5.51], [0.193, 3.057, 14.807], [9.282, 3.463, 12.701], [6.307, 8.023, 16.021], [6.264, 2.776, 12.076], [0.183, 7.422, 12.758], [0.823, 3.657, 5.769], [2.717, 8.025, 10.56], [6.022, 1.01, 10.117], [3.556, 7.448, 18.893], [8.315, 1.449, 11.242], [2.002, 2.068, 11.579], [3.788, 9.513, 8.311], [1.086, 4.467, 8.22], [6.609, 2.054, 5.659], [2.963, 7.455, 6.341], [3.611, 6.732, 10.282], [4.731, 3.863, 6.034], [5.921, 5.165, 13.112], [4.848, 5.856, 9.76], [4.02, 1.155, 5.505], [9.25, 3.725, 14.371], [2.176, 8.727, 16.974], [6.273, 0.202, 12.589], [8.201, 5.135, 7.34], [9.337, 1.757, 5.911], [6.716, 5.608, 6.771], [10.206, 9.523, 11.329], [8.079, 3.522, 7.368], [2.84, 0.066, 7.543], [6.01, 0.874, 8.534], [6.252, 6.736, 9.855], [5.057, 2.26, 6.192], [9.622, 5.495, 6.57], [0.027, -0.026, 12.594], [6.711, 1.338, 11.543], [3.342, 8.028, 7.818], [1.396, 0.926, 5.464], [5.08, 5.308, 6.759], [2.923, 10.049, 12.67], [7.786, 6.22, 10.188], [7.493, 1.018, 7.855], [2.944, 0.763, 11.578], [9.347, 5.272, 14.826], [1.676, 6.366, 6.358], [5.015, 4.554, 10.686], [5.762, 0.095, 14.152], [0.339, 1.491, 11.793], [4.261, 6.503, 5.96], [3.288, 9.36, 9.818], [8.889, 7.272, 10.787], [0.707, 5.04, 6.707], [10.318, 7.896, 11.257], [0.707, 1.94, 7.736], [2.215, 2.901, 12.906], [5.08, 1.998, 7.804], [5.344, 1.603, 14.815], [8.831, 4.389, 22.864], [7.056, 9.869, 18.873], [1.372, 5.506, 15.786], [3.58, 1.802, 23.969], [7.08, 1.803, 23.971], [0.731, 5.049, 18.414], [5.329, 5.751, 24.344], [1.917, 8.755, 19.025], [6.979, 7.407, 18.794], [5.372, 1.97, 20.4], [10.038, 7.197, 18.331], [8.693, 8.597, 19.112], [0.076, 8.525, 22.588], [8.832, 2.947, 24.393], [3.579, 8.524, 22.585], [7.06, 4.611, 18.992], [9.04, 4.549, 20.54], [3.583, 5.803, 22.386], [9.018, 4.246, 17.374], [1.628, 7.259, 20.388], [7.074, 8.523, 22.586], [8.824, 9.637, 22.871], [7.077, 5.805, 22.386], [8.825, 0.503, 24.344], [1.8, 4.66, 20.677], [0.103, 6.017, 20.174], [5.327, 9.641, 22.874], [7.084, 3.274, 22.578], [1.828, 2.944, 24.387], [0.086, 0.822, 20.224], [3.662, 4.632, 18.786], [5.371, 3.474, 19.037], [8.792, 1.894, 20.492], [0.08, 5.805, 22.384], [5.332, 4.391, 22.862], [5.328, 0.506, 24.35], [0.076, 7.048, 23.974], [8.825, 9.892, 20.737], [3.578, 7.049, 23.974], [10.417, 7.675, 15.556], [8.824, 8.193, 24.398], [5.272, 4.682, 20.745], [1.917, 3.41, 18.746], [5.29, 7.183, 20.643], [7.006, 6.102, 20.323], [0.078, 1.801, 23.968], [1.827, 5.749, 24.34], [3.582, 3.273, 22.576], [1.828, 0.502, 24.341], [0.076, 0.554, 22.384], [8.83, 7.161, 20.561], [7.085, 0.756, 20.277], [7.074, 7.048, 23.975], [3.082, 0.499, 16.006], [10.122, 5.824, 16.798], [1.827, 9.636, 22.869], [5.283, 8.599, 19.169], [3.511, 6.01, 20.281], [8.719, 0.925, 16.852], [7.254, 0.238, 14.979], [1.913, 1.941, 20.233], [1.831, 9.978, 20.724], [3.585, 0.554, 22.387], [1.827, 8.192, 24.397], [3.621, 0.834, 20.274], [0.039, 9.818, 18.807], [7.075, 0.554, 22.387], [0.08, 3.274, 22.574], [5.325, 8.196, 24.403], [1.831, 4.388, 22.862], [8.828, 5.751, 24.342], [5.33, 2.949, 24.389], [9.165, 9.786, 15.606], [4.02, 2.113, 16.398], [2.208, 3.032, 16.639], [5.525, 0.804, 17.095], [5.016, 8.485, 17.016], [1.951, 3.872, 14.648], [3.592, 9.953, 18.862], [9.431, 0.064, 13.684], [2.728, 7.936, 14.615], [5.976, 4.567, 15.057], [1.156, 6.944, 14.33], [3.852, 3.659, 14.999], [-0.01, 2.453, 18.799], [7.226, 2.178, 18.564], [7.063, 1.621, 16.358], [3.54, 9.169, 15.861], [3.732, 2.146, 18.414], [5.322, 9.939, 20.765], [8.74, 3.342, 19.011], [1.441, 10.191, 13.337], [5.65, 3.298, 16.862], [4.025, 10.242, 13.805], [5.622, 8.979, 14.803], [7.829, 3.124, 15.007], [1.85, 5.357, 13.459], [7.783, 8.461, 16.46]]}, "run_times": ["melt and quench of 2 cells with the learned potential PET-MAD, 64 runs (170 atoms): 3,289 to 6,056 s each on 4 vCPUs (AMD EPYC, Intel Xeon).", "r²SCAN relaxation, 127 runs (170 atoms): 133 to 1,243 s each on 16 vCPUs (AMD EPYC, Intel Xeon).", "HSE06 single point, 4 runs (170 atoms): 658 to 1,104 s each on 16 vCPUs (AMD EPYC, Intel Xeon)."]}